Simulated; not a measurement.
{"property": "segregation of a dopant, solute or vacancy to a planar fault", "host": "Ir", "host_structure": "fcc", "fault": "intrinsic stacking fault on (1 1 1)", "guest": "Pb on a site of Ir", "series": ["Guests on sites of Ir at the intrinsic stacking fault on (1 1 1) in fcc Ir"], "definition": "A segregation energy is that of the cell with the guest at a site, less that with it at the reference, 12.2 Å from the fault's middle. A negative one means that the fault binds the guest.", "method": "r²SCAN, with plane waves and PAW, in a fixed periodic cell of 132 sites, in which the faults lie 24 Å apart and the guest 9.4 Å from its images. The learned potential PET-MAD, which knows no charge, relaxed 15 starts, with the guest or its neighbours pushed off each site. r²SCAN relaxed every atom, from each ideal site, keeping each start's symmetry. The plane waves faded out smoothly about a cutoff of 570 eV, with Gaussian smearing of 0.2 eV, and energies are taken to zero width. It was relaxed on 4×4×1 k-points, and its energy is on 7×7×2. The DFT code's search for lower electronic states ran on each final structure, on the coarser mesh, and included magnetic ones. PBEsol and RPBE repeated the main sites as single points on r²SCAN's structures, at 330 and 330 eV. The structures were scaled by 0.996 for PBEsol and 1.011 for RPBE, which brings the pure host to that functional's own volume. There is no spin–orbit coupling, and no vibration or temperature. Neighbours are listed out to 3.32 Å, or to 1.22 times the nearest one's distance if that is more.", "known_errors": "No segregation energy has been checked directly. The changes that they imply in an intrinsic fault's energy missed their check against four measured alloys of Cu and Ag, with 5 to 10% of solute: all fell, as measured, but the median error was 75% (8 mJ/m²), and the three of Cu fell too far. Wider or longer cells, or denser k-meshes, moved the energies of ten substitutional solutes in nonmagnetic elemental metals by 0.005 eV (5%) on average, and at most by 0.02. Larger cells weren't tried in compounds. A search with three times the starts and no symmetry changed one of 13 cases drawn at random, none of them an interstitial, by over 0.01 eV. That was Ni in TiN, by 0.06, which can leave its site in several directions. A metal's expansion is an estimate, corrected by the finer mesh's stress and a guessed stiffness, and can differ by 0.05 Å from its relaxed structure's.", "segregation_energy_on_the_site_nearest_the_fault's_middle_eV": {"r2SCAN": -0.305, "PBEsol": -0.28, "RPBE": -0.269}, "agreement": "The methods agree on the sign. They span 0.036, or 13% of their mean size.", "sites": [{"height_ang": -1.12, "segregation_energy_eV": {"r2SCAN": -0.305, "PBEsol": -0.28, "RPBE": -0.269}, "r2SCAN": {"without_the_guest": {"stacking": "hexagonal", "neighbours_ang": "9 Ir at 2.718, 3 Ir at 2.741", "bader_charge_e": -0.02}, "neighbours_ang": "6 Ir at 2.786, 3 Ir at 2.794, 3 Ir at 2.804", "move_off_the_site_ang": 0.03, "bader_charge_e": 0.82, "segregation_on_the_coarser_mesh_eV": -0.286}}, {"height_ang": -3.34, "segregation_energy_eV": {"r2SCAN": -0.062, "PBEsol": -0.046, "RPBE": -0.046}, "r2SCAN": {"without_the_guest": {"stacking": "cubic", "neighbours_ang": "6 Ir at 2.715, 6 Ir at 2.719", "bader_charge_e": 0.02}, "neighbours_ang": "6 Ir at 2.775, 3 Ir at 2.794, 3 Ir at 2.799", "move_off_the_site_ang": 0.01, "bader_charge_e": 0.84, "segregation_on_the_coarser_mesh_eV": -0.029}}, {"height_ang": -5.55, "segregation_energy_eV": {"r2SCAN": 0.061}, "r2SCAN": {"without_the_guest": {"stacking": "cubic", "neighbours_ang": "3 Ir at 2.713, 9 Ir at 2.720", "bader_charge_e": 0.0}, "neighbours_ang": "6 Ir at 2.779, 6 Ir at 2.796", "move_off_the_site_ang": 0.01, "bader_charge_e": 0.82, "segregation_on_the_coarser_mesh_eV": 0.073}}, {"height_ang": -10.0, "segregation_energy_eV": {"r2SCAN": -0.006}, "r2SCAN": {"without_the_guest": {"stacking": "cubic", "neighbours_ang": "12 Ir at 2.719", "bader_charge_e": 0.0}, "neighbours_ang": "6 Ir at 2.778, 6 Ir at 2.796", "move_off_the_site_ang": 0.0, "bader_charge_e": 0.82, "segregation_on_the_coarser_mesh_eV": -0.009}}, {"height_ang": -12.22, "role": "the reference", "stands_at_eV": 0.0, "r2SCAN": {"without_the_guest": {"stacking": "cubic", "neighbours_ang": "12 Ir at 2.719", "bader_charge_e": 0.0}, "neighbours_ang": "6 Ir at 2.778, 6 Ir at 2.795", "move_off_the_site_ang": 0.0, "bader_charge_e": 0.82}}], "change_in_the_fault's_energy_for_each_percent_of_those_sites_mJ_per_m2": {"about": "It's an estimate for dilute guests spread at random, with no segregation. One part sums the energies on the 6 atomic planes of Ir nearest the fault, and is uncertain by about 0.9, from the reference alone. The other is from the clean fault's energies in the DFT code under biaxial strains of ±2%, as each per cent changes the lattice by +0.176%, taken as alike along all axes.", "r2SCAN": -18.2, "its_parts": {"from_the_sites": -15.3, "from_the_lattice": -2.9}}, "relaxation_volume_at_the_reference_from_the_cell's_pressure_r2SCAN_ang3": 7.5, "clean_fault_r2SCAN": {"energy_mJ_per_m2": 437, "expansion_along_the_normal_ang": 0.01, "volume_for_each_site_ang3": 14.22}, "perfect_crystal_r2SCAN": {"space_group": "Fm-3m (225)", "unstrained_cell_to_which_the_indices_refer": {"a_ang": 3.845, "b_ang": 3.845, "c_ang": 3.845, "alpha": 90.0, "beta": 90.0, "gamma": 90.0}, "bulk_modulus_at_fixed_shape_and_sites_GPa": 377}, "structures_r2SCAN": {"about": "The atoms are those nearest the guest, in Å from it, with z along the fault's normal.", "cell_ang": [[8.157, -4.709, 0.0], [0.0, 9.419, 0.0], [0.0, 0.0, 24.431]], "at_a_height_of_-1.12_ang": ["Pb 0.000 0.000 0.000", "Ir 1.385 2.417 -0.033", "Ir 2.786 -0.009 -0.033", "Ir -1.401 -2.408 -0.033", "Ir 1.401 -2.408 -0.033", "Ir -2.786 -0.009 -0.033", "Ir -1.385 2.417 -0.033", "Ir 1.412 0.815 2.269", "Ir 0.000 -1.630 2.269", "Ir -1.412 0.815 2.269", "Ir 1.390 0.802 -2.300", "Ir 0.000 -1.605 -2.300", "Ir -1.390 0.802 -2.300", "Ir -2.708 -1.564 2.224", "Ir 2.708 -1.564 2.224", "Ir 0.000 3.127 2.224", "Ir -2.711 -1.565 -2.251", "Ir 2.711 -1.565 -2.251", "Ir 0.000 3.130 -2.251", "Ir 0.000 0.000 4.434", "Ir 4.071 2.350 -0.032", "Ir 0.000 -4.701 -0.032", "Ir -4.071 2.350 -0.032", "Ir 1.366 -3.926 2.231", "Ir -2.717 3.146 2.231", "Ir 1.358 -3.929 -2.263", "Ir -2.724 3.141 -2.263", "Ir -1.361 -0.786 -4.473", "Ir 0.000 1.572 -4.473", "Ir 1.361 -0.786 -4.473"], "at_the_reference": ["Pb 0.000 0.000 0.000", "Ir 1.389 2.406 0.000", "Ir 2.778 0.000 0.000", "Ir -1.389 -2.406 0.000", "Ir 1.389 -2.406 0.000", "Ir -2.778 0.000 0.000", "Ir -1.389 2.406 0.000", "Ir 1.392 0.804 -2.287", "Ir -1.392 -0.804 2.287", "Ir 1.392 -0.804 2.287", "Ir 0.000 -1.608 -2.287", "Ir 0.000 1.608 2.287", "Ir -1.392 0.804 -2.287", "Ir 2.712 1.566 2.222", "Ir -2.712 -1.566 -2.222", "Ir 0.000 -3.132 2.222", "Ir 2.712 -1.566 -2.222", "Ir -2.712 1.566 2.222", "Ir 0.000 3.132 -2.222", "Ir 4.078 2.355 0.000", "Ir 0.000 4.709 0.000", "Ir 4.078 -2.355 0.000", "Ir 2.724 -3.142 2.232", "Ir 1.359 -3.930 -2.232", "Ir -1.359 3.930 2.232", "Ir -2.724 3.142 -2.232", "Ir 1.362 0.786 4.458", "Ir -1.362 -0.786 -4.458", "Ir 0.000 -1.573 4.458", "Ir 1.362 -0.786 -4.458"]}, "run_times": ["r²SCAN relaxation of the perfect crystal, in the DFT code (1 atoms): 14 s on 8 vCPUs (AMD EPYC).", "r²SCAN relaxation of a fault, with single points of it and of the perfect crystal, in the DFT code, in which at least one calculation stopped for want of memory (11 atoms): 489 s on 16 vCPUs (AMD EPYC).", "a search of a guest's sites and forms on the learned potential PET-MAD (132 atoms): 52 s on 16 vCPUs (AMD EPYC).", "r²SCAN runs of the wide cell without a guest, in the DFT code, 2 runs (132 atoms): 144 to 470 s each on 16 vCPUs (AMD EPYC, Intel Xeon).", "r²SCAN relaxation and single point of a guest at one site, in the DFT code, 5 runs (132 atoms): 2,390 to 4,145 s each on 16 vCPUs (AMD EPYC, Intel Xeon).", "PBEsol search for the perfect crystal's volume, in the DFT code (1 atoms): 5 s on 8 vCPUs (AMD EPYC).", "PBEsol single points on r²SCAN's structures, in the DFT code, 3 runs (132 atoms): 452 to 764 s each on 16 vCPUs (AMD EPYC, Intel Xeon).", "RPBE search for the perfect crystal's volume, in the DFT code (1 atoms): 4 s on 8 vCPUs (AMD EPYC).", "RPBE single points on r²SCAN's structures, in the DFT code, 3 runs (132 atoms): 329 to 1,301 s each on 16 vCPUs (AMD EPYC, Intel Xeon)."]}